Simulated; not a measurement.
{"title": "On GaF₃(01-12) at its fivefold site, Si(CH₃)₄ hands one CH₃ to one Ga atom, and leaves with one of the surface's halogen atoms", "sort": "barrier of a ligand exchange", "process": "A model of a step in thermal atomic layer etching. Materials and reagents are varied systematically, so this pair needn't be a known or workable etch.", "equation": "F* + Si(CH₃)₄ → CH₃* + SiF(CH₃)₃", "notation": "A star marks what is bound to the surface. Each gas is the one written molecule, though some would condense or form dimers, as those of Al and Ga do strongly.", "surface": "GaF₃(01-12) at its fivefold site. The reacting atom is one of the top Ga atoms, chosen for its low coordination. It starts with 5 F as neighbours, of which no F is terminal. Only paths that hand the ligand to that atom were searched.", "series": [{"series": "On fluorides and fluorinated surfaces, Si(CH₃)₄ hands one CH₃ to a metal atom, and leaves with one of the surface's halogen atoms", "what_changes": "the surface", "here": "GaF₃(01-12) at its fivefold site"}, {"series": "On surfaces of GaF₃, Si(CH₃)₄ hands one CH₃ to a metal atom, and leaves with one of the surface's halogen atoms", "what_changes": "the face or the site", "here": "GaF₃(01-12) at its fivefold site"}, {"series": "On the fivefold site of the (01-12) face of a trifluoride of corner-sharing octahedra, Si(CH₃)₄ hands one CH₃ to a metal atom, and leaves with one of the surface's halogen atoms", "what_changes": "the compound", "here": "GaF₃"}, {"series": "On GaF₃(01-12) at its fivefold site, a reagent hands one CH₃ to one Ga atom, and leaves with one of the surface's halogen atoms", "what_changes": "the reagent", "here": "Si(CH₃)₄"}, {"series": "On GaF₃(01-12) at its fivefold site, Si(CH₃)₃L hands one L to one Ga atom, and leaves with one of the surface's halogen atoms", "what_changes": "the ligand L", "here": "CH₃"}, {"series": "On GaF₃(01-12) at its fivefold site, SiL₄ hands one L to one Ga atom, and leaves with one of the surface's halogen atoms", "what_changes": "the ligand L", "here": "CH₃"}], "method": {"slab": "The slab was cut from the crystal, at r²SCAN+rVV10's lattice, as a stoichiometric and nonpolar one whose ending the learned potential PET-MAD chose. Both its sides were relaxed in r²SCAN+rVV10 before its lowest atoms were held. For this record DFT relaxed all but the 56 held atoms of the slab's 192 (Ga₄₈F₁₄₄), in a periodic cell of 14.21 by 14.21 Å at 86° (2.01 nm²) that is 27.5 Å high.", "dft": "Plane-wave PAW DFT, with a cutoff of 570 eV (around which the plane waves fade out), the Γ point alone, Gaussian smearing of 0.02 eV and a dipole correction. Each gas is one molecule in a box, at the same cutoff. Structures were converged on r²SCAN+rVV10's own forces, to 0.03 eV/Å unless a doubt says otherwise, by our optimiser, in which a learned potential only chooses the next point. Each energy is then a single point with a search for lower electronic states, magnetic ones included. The values in HSE06-D3(BJ), rev-vdW-DF2, RPBE and ωB97M-V are such single points on r²SCAN+rVV10's structures, and not those methods' own minima or saddles. RPBE has no dispersion term, so can put a state that dispersion binds, as it does a large adsorbed molecule, far too high.", "search": "Paths were searched with the potential PET-MAD (PET-MAD-S 1.6, learned from r²SCAN without spin), with D3(BJ) added. From 64 choices of reacting atoms it relaxed 206 poses with the bonds half made, tried to climb from 38 of them to saddles, and drove the bonds from 20 other starts, and found 37 paths, repeats included. The choices were of these sorts: Si goes to a terminal F that isn't bonded to that Ga atom; Si goes to a bridging F of the same Ga atom; Si goes to a bridging F that isn't bonded to that Ga atom. 3 of the lowest paths were then tried in DFT. The record gives one that runs downhill from the gas if there is one, and otherwise the lowest, preferring those without side reactions. Each saddle has a negative curvature in DFT, and was followed down on both sides. A lower path, or another reaction altogether, may exist. Any barrier between the gas and the path's start wasn't searched for in DFT. Where a path's products lie above its saddle, it was ranked mostly by their energy in the potential. The potential also searched for deeper bound states, from about 30 starts in which the ligand had already passed. In r²SCAN+rVV10, none had a rise to the products over 0.1 eV above the path's largest.", "zero_point_terms": "They are harmonic, from the vibrations of 20 atoms at and around the reacting bonds, with all the others held. None is given for a value whose free molecule isn't wholly among those atoms.", "warnings": "The optimiser's points go through the program's interface for dynamics, which can warn of a trajectory's energy whenever the search jumps to an unrelated structure. A real change of electronic state at a given structure shows against its single point, and is then listed as a doubt."}, "known_errors": ["This sort missed our check against the temperatures at which chlorosilanes begin to exchange Cl for F on fluoride powders, which tests only an order. Over 14 cases, the path's highest point over the free reagent in r²SCAN+rVV10 put 16 of 22 like pairs (73%) in the measured order, where the mark was 75% and chance gives 50%. No other reagent or sort of surface was tested. Si(CH₃)₄, which doesn't react, lay above SiCl₄ on 5 of the 5 fluorides that have both values, where the mark was 5 of 6. No single step's measured barrier was found.", "A search with twice the effort and another seed led DFT to a highest saddle or a product over 0.1 eV lower in 8 of 28 repeated cases (by up to 1.19 eV), and to another sort of outcome in 3. On bare oxides alone, it found a lower one in 4 of 7. A finer k-mesh changed 14 cases' energies by 0.003 eV on average (0.4% of their mean size), and by at most 0.01.", "Molecules and crystals passed our check of the changes between like cases, against measured or tabulated enthalpies, which include the vibrations that these energies lack. r²SCAN+rVV10's mean errors, with their shares of the enthalpies' mean size, were 0.17 eV (5%) for 19 sublimations of halides, 0.10 eV (9%) for 13 gaseous dimers and adducts, 0.31 eV (33%) for 9 gas reactions that each exchange two to four F for Cl (half of it from InF₃ alone) and 0.33 eV (35%) for 4 reactions that form gaseous acetylacetonates. In the first two groups its values mostly lie above the enthalpies. On r²SCAN+rVV10's structures the four shares were 4, 8, 50 and 52% in HSE06-D3(BJ); 11, 10, 39 and 46% in rev-vdW-DF2; 43, 42, 41 and 53% in RPBE; 4, 5, 35 and 24% in ωB97M-V.", "Energies are electronic ones, extrapolated to no smearing, with no zero-point, thermal or entropy terms and no spin–orbit coupling. They hold for this slab and coverage, and the slab's size wasn't varied for this case."], "reacting_bonds": {"site_and_mechanism": "Si goes to a terminal F that isn't bonded to that Ga atom", "bonds_to_form": ["C206–Ga44", "Si193–F183"], "bonds_to_break": ["Si193–C206"], "bonds_free_to_break_or_stay": ["F183–Ga45"]}, "outcome": "One saddle was found on the path. The step's largest rise is from the path's end to the products apart.", "values": [{"quantity": "barrier", "definition": "The energy of the saddle less that of the path's start.", "eV": {"r²SCAN+rVV10": 0.76, "HSE06-D3(BJ)": 0.8, "rev-vdW-DF2": 0.67, "RPBE": 0.79, "ωB97M-V": 0.63}, "agreement": "The slab's 4 methods with dispersion span 0.17 eV, or 22% of r²SCAN+rVV10's value.", "zero_point_term_to_add_eV": {"r²SCAN+rVV10": -0.02}}, {"quantity": "saddle's energy from the gas", "definition": "The energy of the saddle less that of the reactants apart. It's negative where the saddle lies below the gas's level.", "eV": {"r²SCAN+rVV10": -0.34, "HSE06-D3(BJ)": -0.18, "rev-vdW-DF2": -0.22, "RPBE": 0.87, "ωB97M-V": -0.36}, "agreement": "The slab's 4 methods with dispersion agree on the sign, and span 0.18 eV, or 53% of r²SCAN+rVV10's value. RPBE, without dispersion, has the opposite sign to r²SCAN+rVV10."}, {"quantity": "reverse barrier", "definition": "The energy of the saddle less that of the path's end.", "eV": {"r²SCAN+rVV10": 1.28, "HSE06-D3(BJ)": 1.26, "rev-vdW-DF2": 1.21, "RPBE": 1.07, "ωB97M-V": 1.27}, "agreement": "The slab's 4 methods with dispersion span 0.07 eV, or 5% of r²SCAN+rVV10's value.", "zero_point_term_to_add_eV": {"r²SCAN+rVV10": -0.01}}, {"quantity": "largest rise", "definition": "Each method's own largest rise from one state to a later one, between the reactants and the products, among the states that it calculated. In r²SCAN+rVV10 it's from the path's end to the products apart.", "eV": {"r²SCAN+rVV10": 1.55, "HSE06-D3(BJ)": 1.39, "rev-vdW-DF2": 1.24, "RPBE": 0.87, "ωB97M-V": 1.51}, "agreement": "The slab's 4 methods with dispersion span 0.31 eV, or 20% of r²SCAN+rVV10's value."}, {"quantity": "adsorption energy", "definition": "The energy of the path's start less that of the reactants apart. It's negative where the gas binds, before it reacts. Only places near the reacting sites were searched.", "eV": {"r²SCAN+rVV10": -1.1, "HSE06-D3(BJ)": -0.98, "rev-vdW-DF2": -0.89, "RPBE": 0.08, "ωB97M-V": -0.99}, "agreement": "The slab's 4 methods with dispersion agree on the sign, and span 0.21 eV, or 19% of r²SCAN+rVV10's value. RPBE, without dispersion, has the opposite sign to r²SCAN+rVV10."}, {"quantity": "reaction energy", "definition": "The energy of the products apart less that of the reactants apart. It's negative where the step releases energy. The surface after was relaxed from this path's end, and may not be in its lowest form.", "eV": {"r²SCAN+rVV10": -0.08, "HSE06-D3(BJ)": -0.05, "rev-vdW-DF2": -0.18, "RPBE": 0.01, "ωB97M-V": -0.12}, "agreement": "The slab's 4 methods with dispersion agree on the sign, and span 0.13 eV."}, {"quantity": "reaction energy before anything leaves", "definition": "The energy of the path's end less that of the reactants apart.", "eV": {"r²SCAN+rVV10": -1.63, "HSE06-D3(BJ)": -1.44, "rev-vdW-DF2": -1.43, "RPBE": -0.2, "ωB97M-V": -1.63}, "agreement": "The slab's 4 methods with dispersion agree on the sign, and span 0.20 eV, or 12% of r²SCAN+rVV10's value. RPBE, without dispersion, has the same sign as r²SCAN+rVV10."}, {"quantity": "desorption energy of what leaves", "definition": "The energy of the products apart less that of the path's end. It includes the surface's relaxation afterwards, and no barrier to it was searched for.", "eV": {"r²SCAN+rVV10": 1.55, "HSE06-D3(BJ)": 1.39, "rev-vdW-DF2": 1.24, "RPBE": 0.21, "ωB97M-V": 1.51}, "agreement": "The slab's 4 methods with dispersion agree on the sign, and span 0.31 eV, or 20% of r²SCAN+rVV10's value. RPBE, without dispersion, has the same sign as r²SCAN+rVV10."}], "notes": ["No rate is given, since the barrier or the vibrations that were calculated don't support one."], "states": {"about": "All of these are r²SCAN+rVV10's, unless a key names another method. An atom's number is its place in the cell, and a bonded neighbour is any atom within about 1.3 times the sum of the covalent radii, which at a saddle can be a mere contact. Energies count from the surface before the step, with any arriving gas far away. An imaginary wavenumber is from DFT's curvature along a direction that the optimiser's model gave, so its size is a lower limit. Stiff vibrations are the harmonic ones above 1300 cm⁻¹, of the atoms around the reacting bonds alone. A slab's gap and edges are those of the whole thin slab at its k-points, surface states and underside included, so they aren't the material's own. Where a molecule has no bound empty level, its LUMO is a state of its box. The dipole is the whole cell's, and is positive where its positive end is on top.", "in_order": [{"state": "the surface before the step", "is": "a minimum", "lengths_Å": {"F183–Ga45": 1.74}, "bonded_neighbours_Å": {"Ga44": "F173 1.83, F96 1.84, F172 1.84, F171 1.85, F175 1.85", "Ga45": "F183 1.74, F174 1.92, F170 1.94, F99 1.94, F175 1.96, F169 1.96", "F183": "Ga45 1.74"}, "bader_charges_e": {"Ga44": 2.23, "Ga45": 2.22, "F183": -0.72}, "gap_eV": {"r²SCAN+rVV10": 4.49, "HSE06-D3(BJ)": 6.03}, "band_edges_from_the_vacuum_eV": {"r²SCAN+rVV10": {"highest_filled": -10.25, "lowest_empty": -5.76}, "HSE06-D3(BJ)": {"highest_filled": -11.43, "lowest_empty": -5.4}}, "dipole_e_Å": 0.0}, {"state": "the arriving gas", "is": "a molecule of SiC₄H₁₂", "lengths_Å": {"Si193–C206": 1.87}, "stiff_vibrations_per_cm": [1454, 1455, 3019, 3096, 3097], "bonded_neighbours_Å": {"Si193": "C202 1.87, C206 1.87, C194 1.87, C198 1.87", "C206": "H207 1.09, H209 1.09, H208 1.09, Si193 1.87"}, "bader_charges_e": {"Si193": 2.94, "C206": -0.72}, "homo_lumo_gap_eV": {"r²SCAN+rVV10": 7.08, "HSE06-D3(BJ)": 7.36}}, {"state": "the path's start", "is": "a minimum", "energy_eV": -1.1, "lengths_Å": {"C206–Ga44": 2.16, "Si193–F183": 3.5, "Si193–C206": 1.97, "F183–Ga45": 1.76}, "stiff_vibrations_per_cm": [1378, 1412, 2937, 3108, 3174], "bonded_neighbours_Å": {"Ga44": "F96 1.89, F172 1.90, F171 1.91, F175 1.92, F173 1.94, C206 2.16", "Ga45": "F183 1.76, F175 1.90, F170 1.93, F99 1.94, F174 1.94, F169 1.94", "F183": "Ga45 1.76", "Si193": "C198 1.86, C202 1.86, C194 1.86, C206 1.97", "C206": "H209 1.09, H207 1.09, H208 1.10, Si193 1.97, Ga44 2.16"}, "bader_charges_e": {"Ga44": 2.12, "Ga45": 2.23, "F183": -0.74, "Si193": 2.92, "C206": -0.92, "sum over the atoms from the gas": 0.28}, "gap_eV": {"r²SCAN+rVV10": 3.26, "HSE06-D3(BJ)": 4.27}, "dipole_e_Å": 1.01}, {"state": "the saddle", "is": "a saddle", "energy_eV": -0.34, "lengths_Å": {"C206–Ga44": 1.98, "Si193–F183": 2.15, "Si193–C206": 2.57, "F183–Ga45": 1.83}, "angles_deg": {"Si193–C206–Ga44": 140, "C206–Si193–F183": 70, "Ga45–F183–Si193": 153}, "imaginary_wavenumber_per_cm": 127, "stiff_vibrations_per_cm": [1431, 1445, 2982, 3097, 3182], "bonded_neighbours_Å": {"Ga44": "F172 1.93, F171 1.94, F96 1.95, F173 1.97, F175 2.00, C206 1.98", "Ga45": "F183 1.83, F175 1.85, F99 1.91, F169 1.93, F174 1.93, F170 1.93", "F183": "Ga45 1.83, Si193 2.15", "Si193": "C194 1.85, C202 1.85, C198 1.86, F183 2.15", "C206": "H207 1.08, H208 1.09, H209 1.10, Ga44 1.98"}, "bader_charges_e": {"Ga44": 2.0, "Ga45": 2.24, "F183": -0.79, "Si193": 2.86, "C206": -0.43}, "gap_eV": {"r²SCAN+rVV10": 3.3, "HSE06-D3(BJ)": 4.28}, "dipole_e_Å": 1.46}, {"state": "the path's end", "is": "a minimum", "energy_eV": -1.63, "lengths_Å": {"C206–Ga44": 1.95, "Si193–F183": 1.72, "Si193–C206": 4.19, "F183–Ga45": 1.96}, "stiff_vibrations_per_cm": [1449, 1452, 3053, 3149, 3154], "bonded_neighbours_Å": {"Ga44": "C206 1.95, F172 1.95, F96 1.97, F171 1.97, F173 2.02, F175 2.05", "Ga45": "F175 1.81, F169 1.89, F99 1.90, F170 1.90, F174 1.90, F183 1.96", "F183": "Si193 1.72, Ga45 1.96", "Si193": "F183 1.72, C198 1.84, C194 1.85, C202 1.85", "C206": "H207 1.09, H208 1.09, H209 1.09, Ga44 1.95"}, "bader_charges_e": {"Ga44": 1.92, "Ga45": 2.25, "F183": -0.85, "Si193": 3.02, "C206": -0.38}, "gap_eV": {"r²SCAN+rVV10": 3.03, "HSE06-D3(BJ)": 4.03}, "dipole_e_Å": 1.38}, {"state": "the surface after the step", "is": "a minimum", "lengths_Å": {"C206–Ga44": 1.94}, "stiff_vibrations_per_cm": [1450, 1454, 3049, 3139, 3150], "bonded_neighbours_Å": {"Ga44": "F172 1.93, F96 1.96, F171 1.97, F173 2.03, F175 2.11, C206 1.94", "Ga45": "F175 1.79, F169 1.84, F170 1.87, F99 1.88, F174 1.88", "C206": "H207 1.09, H208 1.09, H209 1.09, Ga44 1.94"}, "bader_charges_e": {"Ga44": 1.91, "Ga45": 2.21, "C206": -0.4}, "gap_eV": {"r²SCAN+rVV10": 2.95, "HSE06-D3(BJ)": 3.95}, "band_edges_from_the_vacuum_eV": {"r²SCAN+rVV10": {"highest_filled": -8.42, "lowest_empty": -5.46}, "HSE06-D3(BJ)": {"highest_filled": -9.05, "lowest_empty": -5.1}}, "dipole_e_Å": 0.42}, {"state": "the leaving gas", "is": "a molecule of SiC₃H₉F", "lengths_Å": {"Si193–F183": 1.61}, "bonded_neighbours_Å": {"F183": "Si193 1.61", "Si193": "F183 1.61, C202 1.86, C198 1.86, C194 1.86"}, "bader_charges_e": {"F183": -0.88, "Si193": 3.06}, "homo_lumo_gap_eV": {"r²SCAN+rVV10": 7.31, "HSE06-D3(BJ)": 7.63}}]}, "structures": {"about": "Positions in Å of the reacting groups and the atoms that hold them, with the vacuum along +z. The minima and saddles are r²SCAN+rVV10's. The slab is periodic in its plane, so two bonded atoms may be printed a cell apart.", "the path's start": "Ga44 1.26 7.71 14.99; Ga45 0.98 4.19 15.05; F96 -0.55 7.27 15.31; F99 -0.83 4.55 14.47; F169 1.26 3.61 13.21; F170 0.52 2.35 15.43; F171 3.03 8.12 14.43; F172 0.92 9.55 15.31; F173 0.73 8.06 13.15; F174 2.84 3.77 15.38; F175 1.56 5.90 14.45; F183 0.64 4.67 16.71; Si193 2.21 6.90 18.90; C194 3.46 5.56 18.65; H195 3.03 4.72 18.10; H196 4.34 5.93 18.12; H197 3.80 5.17 19.62; C198 2.92 8.42 19.70; H199 3.23 8.20 20.72; H200 3.80 8.76 19.15; H201 2.20 9.24 19.73; C202 0.66 6.30 19.74; H203 0.23 5.46 19.20; H204 0.89 5.97 20.75; H205 -0.09 7.09 19.81; C206 1.65 7.46 17.09; H207 2.64 7.86 16.85; H208 1.35 6.43 16.85; H209 0.86 8.17 17.32", "the saddle": "Ga44 1.31 7.69 15.03; Ga45 1.01 4.20 14.98; F96 -0.57 7.25 15.26; F99 -0.82 4.52 14.53; F169 1.26 3.55 13.18; F170 0.55 2.39 15.45; F171 3.08 8.14 14.36; F172 0.92 9.56 15.34; F173 0.76 8.05 13.17; F174 2.85 3.78 15.38; F175 1.57 5.84 14.33; F183 0.70 4.75 16.69; Si193 1.35 5.38 18.64; C194 2.54 3.97 18.56; H195 2.18 3.09 18.02; H196 3.48 4.28 18.10; H197 2.78 3.69 19.59; C198 2.09 6.65 19.79; H199 2.13 6.17 20.77; H200 3.10 6.93 19.51; H201 1.48 7.55 19.88; C202 -0.44 5.14 19.05; H203 -0.80 4.17 18.72; H204 -0.58 5.25 20.12; H205 -1.05 5.91 18.57; C206 1.73 7.25 16.91; H207 2.18 8.07 17.46; H208 2.43 6.41 16.88; H209 0.73 7.02 17.30", "the path's end": "Ga44 1.30 7.73 15.14; Ga45 1.03 4.14 14.93; F96 -0.60 7.25 15.30; F99 -0.81 4.51 14.67; F169 1.27 3.53 13.15; F170 0.53 2.37 15.41; F171 3.07 8.14 14.36; F172 0.85 9.62 15.32; F173 0.77 8.01 13.21; F174 2.84 3.76 15.40; F175 1.53 5.81 14.46; F183 0.75 4.50 16.84; Si193 -0.03 3.85 18.22; C194 0.62 2.13 18.40; H195 0.02 1.41 17.84; H196 1.66 2.05 18.08; H197 0.58 1.83 19.45; C198 0.47 5.00 19.56; H199 0.05 4.65 20.51; H200 1.56 5.04 19.67; H201 0.11 6.01 19.39; C202 -1.81 3.96 17.75; H203 -2.07 3.21 16.99; H204 -2.45 3.70 18.60; H205 -2.08 4.97 17.44; C206 1.75 7.44 17.01; H207 2.27 8.32 17.39; H208 2.38 6.57 17.17; H209 0.81 7.32 17.55"}, "run_times": ["search for a molecule's low forms with the learned potential OrbMol-v2, 2 runs (14 to 17 atoms): 22 to 34 s each on 8 vCPUs (AMD EPYC).", "search for the step's paths with the learned potential PET-MAD and D3(BJ) (209 atoms): 7,068 s on 16 vCPUs (AMD EPYC).", "r²SCAN+rVV10 relaxation, with the learned potential PET-MAD choosing the steps, 12 runs (192 to 209 atoms): 59 to 579 s each on 16 vCPUs (AMD EPYC).", "r²SCAN+rVV10 single point, with a search for lower electronic states, 15 runs (192 to 209 atoms): 102 to 259 s each on 16 vCPUs (AMD EPYC, Intel Xeon).", "r²SCAN+rVV10 relaxation of a molecule in the DFT code, with the learned potential PET-MAD choosing the steps, 3 runs (14 to 17 atoms): 24 to 33 s each on 8 vCPUs (AMD EPYC).", "r²SCAN+rVV10 single point of a molecule in the DFT code, with a search for lower electronic states, 5 runs (14 to 17 atoms): 28 to 65 s each on 8 vCPUs (AMD EPYC).", "r²SCAN+rVV10 search for saddles and their ends in the DFT code, with the learned potential PET-MAD choosing the steps (209 atoms): 7,412 s on 16 vCPUs (AMD EPYC).", "rev-vdW-DF2 single point of a molecule in the DFT code, with a search for lower electronic states, 4 runs (14 to 17 atoms): 20 to 44 s each on 8 vCPUs (AMD EPYC, Intel Xeon).", "RPBE single point of a molecule in the DFT code, with a search for lower electronic states, 4 runs (14 to 17 atoms): 11 to 25 s each on 8 vCPUs (AMD EPYC, Intel Xeon).", "HSE06-D3(BJ) single point of a molecule in the DFT code, with a search for lower electronic states, 3 runs (14 to 17 atoms): 30 to 57 s each on 8 vCPUs (AMD EPYC, Intel Xeon).", "ωB97M-V single point of a molecule in the DFT code, with a search for lower electronic states, 2 runs (14 to 17 atoms): 81 to 97 s each on 8 vCPUs (AMD EPYC).", "rev-vdW-DF2 single point, with a search for lower electronic states, 3 runs (192 to 195 atoms): 66 to 109 s each on 16 vCPUs (AMD EPYC).", "RPBE single point, with a search for lower electronic states, 3 runs (192 to 195 atoms): 50 to 70 s each on 16 vCPUs (AMD EPYC).", "HSE06-D3(BJ) single point, with a search for lower electronic states, 3 runs (192 to 195 atoms): 19 to 28 s each on one H200.", "ωB97M-V single point, with a search for lower electronic states, 3 runs (192 to 195 atoms): 53 to 64 s each on one H200.", "rev-vdW-DF2 single points on 4 structures in the DFT code, with a search for lower electronic states (209 atoms): 441 s on 16 vCPUs (AMD EPYC).", "RPBE single points on 4 structures in the DFT code, with a search for lower electronic states (209 atoms): 323 s on 16 vCPUs (AMD EPYC).", "HSE06-D3(BJ) single points on 4 structures in the DFT code, with a search for lower electronic states (209 atoms): 101 s on one H200.", "ωB97M-V single points on 4 structures in the DFT code, with a search for lower electronic states (209 atoms): 252 s on one H200.", "r²SCAN+rVV10 force constants by finite differences in the DFT code, 5 runs (192 to 209 atoms): 988 to 3,990 s each on 16 vCPUs (AMD EPYC).", "r²SCAN+rVV10 force constants by finite differences in the DFT code, 2 runs (14 to 17 atoms): 158 to 207 s each on 8 vCPUs (AMD EPYC).", "search for bound states with the learned potential PET-MAD and D3(BJ) (209 atoms): 453 s on 16 vCPUs (Intel Xeon).", "search for low forms with the learned potential PET-MAD and D3(BJ) (195 atoms): 1,889 s on 16 vCPUs (AMD EPYC).", "r²SCAN+rVV10 relaxation of a molecule in the DFT code, with the learned potential OrbMol-v2 choosing the steps, 2 runs (14 to 17 atoms): 19 to 21 s each on 16 vCPUs (AMD EPYC).", "HSE06-D3(BJ) single point of a molecule in the DFT code, with a search for lower electronic states (17 atoms): 10 s on one H200.", "ωB97M-V single point of a molecule in the DFT code, with a search for lower electronic states, 2 runs (14 to 17 atoms): 18 s each on one H200.", "a run of the DFT code that needed more memory (14 atoms): 55 s on 8 vCPUs (AMD EPYC)."]}